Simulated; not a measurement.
{"formula": "Ta3Mn8Zn", "space_group": "P3m1", "property": "relaxed structure and formation energy", "method": {"name": "r²SCAN", "program": "dft", "known_error": "On magnetic metals in our tests, it missed measured formation enthalpies by 0.08 eV per atom and volumes by 2% on average. Its competing phases and elements may have used any of our builds. Put on one zero, their energies agreed within 0.13 meV per atom in nine of ten, but about one magnetic run in fifty ended in another state."}, "notes": ["A learned potential took the relaxation's first steps, and DFT finished it. No distortion of lower symmetry was looked for, except any that an order of spins or orbitals brings, so the crystal may be unstable against one.", "The values with spin–orbit coupling rest on a further run, with no atom moved and the spins started along c. All the others leave it out.", "The hull is built from a list of measured and predicted phases of these elements, in the same method. Most of those were relaxed by a learned potential and then loosely by DFT, which in a few left the potential's cell as it was.", "In our tests the cohesive energies of 22 transition metals missed by 0.4 eV per atom on average, and a compound carries its elements' errors in proportion.", "The states at the Fermi level are averaged over about 0.1 eV.", "A label such as Ta1 counts that element's sites, in the structure's order.", "The formation energy is relative to bcc Ta, antiferromagnetic δ-Mn (lower in r²SCAN than its usual form) and hcp Zn.", "Our list of phases has no other structure of this formula, so none was compared.", "A non-collinear magnetic order, of which none was calculated, may be lower.", "r²SCAN can give a metal moments that are too large, or that the real one lacks, and can choose the wrong order."], "caution": "Some of these results are doubtful; see the notes after them.", "values": {"formation_energy_eV_per_atom": -0.016, "energy_above_hull_meV_per_atom": 72, "cohesive_energy_eV_per_atom": 4.28, "band_gap_eV": 0.0, "states_at_fermi_level_per_eV_per_atom": 0.67, "unenhanced_sommerfeld_coefficient_mJ_per_K2_per_mol_of_atoms": 1.59, "density_g_per_cm3": 10.41, "volume_Å3_per_atom": 13.93, "magnetic_order": "antiferromagnetic", "kind_of_order_is_decided_in_this_method": true, "net_moment_μB_per_formula_unit": 0.0, "formation_energy_with_spin_orbit_eV_per_atom": -0.02, "band_gap_with_spin_orbit_eV": 0.0, "states_at_fermi_level_with_spin_orbit_per_eV_per_atom": 0.67, "dimensions_of_bonding": 3, "is_polar": true, "nearest_neighbours_Å": {"Mn–Mn": 2.39, "Mn–Zn": 2.81, "Ta–Mn": 2.84, "Ta–Ta": 2.84}, "neighbours": {"Ta1": "1 Ta at 2.84 Å, 12 Mn (6 at 2.85, 3 at 2.87 and 3 at 2.91 Å) and 3 Zn at 3.03 Å", "Ta2": "4 Ta (1 at 2.84 and 3 at 3.08 Å) and 12 Mn (6 at 2.85, 3 at 2.90 and 3 at 2.91 Å)", "Ta3": "12 Mn (6 at 2.84 and 6 at 2.92 Å), 1 Zn at 2.88 Å and 3 Ta at 3.08 Å", "Mn1": "6 Mn (3 at 2.46 and 3 at 2.48 Å) and 6 Ta (3 at 2.91 and 3 at 2.92 Å) [icosahedron]", "Mn2": "6 Mn (3 at 2.45 and 3 at 2.47 Å), 3 Zn at 2.89 Å and 3 Ta at 2.91 Å [icosahedron]", "Mn3": "6 Mn at 2.40 to 2.55 Å, 1 Zn at 2.81 Å and 5 Ta (4 at 2.85 and 1 at 2.92 Å) [icosahedron]", "Mn4": "6 Mn at 2.39 to 2.55 Å, 4 Ta (2 at 2.84, 1 at 2.87 and 1 at 2.90 Å) and 2 Zn at 2.89 Å [icosahedron]", "Zn": "12 Mn (3 at 2.81 and 9 at 2.89 Å) and 4 Ta (1 at 2.88 and 3 at 3.03 Å)"}, "lowest_mixture_of_other_formulas": [{"formula": "TaMn", "space_group": "Pm-3m", "share_of_atoms": 0.5, "formation_energy_eV_per_atom": -0.131, "structure_is_by_analogy": true}, {"formula": "Mn2Zn", "space_group": "I4/mmm", "share_of_atoms": 0.25, "formation_energy_eV_per_atom": -0.093, "structure_is_from": "our own calculations"}, {"formula": "Mn", "share_of_atoms": 0.25}], "energy_above_that_mixture_meV_per_atom": 72}, "structure": {"cell": {"a": 4.942, "c": 7.901}, "sites": [["Ta", "1a", 0, 0, 0], ["Ta", "1a", 0, 0, 0.3596], ["Ta", "1b", "1/3", "2/3", 0.5059], ["Mn", "1c", "2/3", "1/3", 0.4297], ["Mn", "1c", "2/3", "1/3", 0.929], ["Mn", "3d", 0.495, 0.505, 0.1804], ["Mn", "3d", 0.8388, 0.1612, 0.6818], ["Zn", "1b", "1/3", "2/3", 0.8702]], "relaxed_in": "r²SCAN", "before_relaxation": {"source": "a calculated one, made by putting other elements into a structure from the Materials Project or the Crystallography Open Database and relaxing it with the learned potential PET-OMat", "space_group": "P3m1", "cell": {"a": 4.745, "c": 7.878}, "sites": [["Ta", "1a", 0, 0, 0], ["Ta", "1a", 0, 0, 0.3767], ["Ta", "1b", "1/3", "2/3", 0.5146], ["Mn", "1c", "2/3", "1/3", 0.4357], ["Mn", "1c", "2/3", "1/3", 0.9412], ["Mn", "3d", 0.4929, 0.5071, 0.1896], ["Mn", "3d", 0.8382, 0.1618, 0.6934], ["Zn", "1b", "1/3", "2/3", 0.8787]]}}, "notes_on_the_results": {"notes": ["In its magnetic order, a distortion strains the crystal by up to 1.4% and shifts atoms by up to 0.09 Å, which is averaged out in the structure that is given."]}, "run_times": {"relaxation_and_ground_state": ["The learned potential PET-OMat, first guess at the structure, which DFT may not use (12 atoms): 9 s on 4 vCPUs (AMD EPYC).", "r²SCAN single point, 2 runs (12 atoms, spin-polarised): 87 s (288 k-points, light settings) and 1.7 min (75 k-points) on 4 vCPUs (AMD EPYC).", "r²SCAN single point (12 atoms, 320 k-points, spin-polarised, light settings): 2.0 min on 16 vCPUs (AMD EPYC).", "r²SCAN relaxation, 10 runs (spin-polarised): from 29 s (12 atoms, 256 k-points, 2 steps) to 94 s (12 atoms, 288 k-points, 8 steps) on 16 vCPUs (AMD EPYC), summing to 9.4 min.", "r²SCAN single point, 21 runs (12 atoms, light settings): from 18 s (320 k-points) to 50 s (320 k-points, spin-polarised) on 4 vCPUs (AMD EPYC), summing to 11 min.", "r²SCAN single point, 59 runs (spin-polarised): from 12 s (12 atoms, 384 k-points, light settings) to 2.4 min (24 atoms, 192 k-points, light settings) on 16 vCPUs (AMD EPYC), summing to 37 min.", "r²SCAN single point, with its SCF unconverged (12 atoms, 320 k-points, spin-polarised, light settings): 6.4 min on 4 vCPUs (AMD EPYC).", "r²SCAN single point with band energies (24 atoms, 280 k-points, bands at 210 k-points, spin-polarised): 3.5 min on 16 vCPUs (AMD EPYC).", "r²SCAN single point with density of states (24 atoms, 54 k-points, 432-point k-mesh for the density of states, spin-polarised): 65 s on 16 vCPUs (AMD EPYC).", "r²SCAN+SOC single point with density of states (24 atoms, 54 k-points, 432-point k-mesh for the density of states): 2.6 min on 16 vCPUs (AMD EPYC).", "Together these used 16 vCPU-hours."]}}